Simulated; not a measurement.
{"formula": "CsSrTaSe4", "space_group": "P2_1/m", "property": "orbital make-up of the electronic states", "method": {"name": "r²SCAN+rVV10, with Löwdin's projections of the states", "program": "our DFT code", "known_error": "In our tests on 61 crystals, our DFT code and VASP agreed within 0.05 eV on a centre and 1 point on a share nine times in ten, but another choice of orbitals often changes a share by 10 to 60% of itself, and typically moves a centre by 0.1 eV, or by 0.3 for an early metal's d and 0.7 for a metal's p."}, "notes": ["Our DFT code projects the states on free atoms' orbitals, made orthogonal by Löwdin's method, and our own script averages over energy, so counts and shares are approximate.", "A shell's centre is the mean energy of the middle 80% of its filled states, over all its element's atoms, and its marks are the means around their 10% and 90% points. Its count includes its share of the bonds, so a formally empty shell has one too.", "Energies are from the valence-band top, and states are counted down to −17 eV. A shell may have gaps between its marks, so its centre is a mean and needn't be a level. Weight in a distant band can pull a mark far out, and the centre too.", "The shares of the highest filled and the lowest empty state are means over any states that are degenerate with them. Those within 0.3 eV can differ, since a flatter band nearby can outweigh that state.", "The rest of the states lies in shells that aren't named, such as most elements' outer s, or in no orbital, as between the atoms. Most metals' empty p shells aren't projected on, so their neighbours' counts and shares take in part of that weight.", "The empty d shell of Sr is projected on for the shares, and not for the counts.", "The empty d shell of Cs isn't projected on, so the other atoms' shares take in part of that weight.", "The d shell of Sr is wide enough to take in part of the neighbours' states, so its weight in the filled states can be too high.", "These states are calculated without spin–orbit coupling, which would split Cs 5p, Se 4p and Ta 5d.", "The remaining notes are on the crystal's structure and ground state.", "The gap in r²SCAN+rVV10 is typically 20 to 30% too narrow, by our tests."], "structure": {"cell": {"a": 7.086, "b": 7.236, "c": 9.817, "beta": 108.77}, "sites": [["Cs", "2e", 0.2227, 0.25, 0.4322], ["Sr", "2e", 0.2713, 0.25, 0.9551], ["Ta", "2e", 0.7038, 0.25, 0.8197], ["Se", "2e", 0.9022, 0.25, 0.067], ["Se", "2e", 0.9055, 0.25, 0.6657], ["Se", "4f", 0.4827, 0.5096, 0.7757]], "relaxed_in": "r²SCAN+rVV10", "starting_structure": "a calculated one from the Alexandria database"}, "values": {"filled_shells": {"Cs 5p": {"electrons_per_atom": 6.0, "centre_eV": -7.63, "lower_mark_eV": -7.7, "upper_mark_eV": -7.6}, "Ta 5d": {"electrons_per_atom": 3.7, "centre_eV": null, "lower_mark_eV": null, "upper_mark_eV": -1.6}, "Se 4p": {"electrons_per_atom": 4.8, "centre_eV": -1.64, "lower_mark_eV": -2.9, "upper_mark_eV": -0.5}}, "shares_within_0.3_eV_of_the_valence_band_top_percent": {"Se 4p": 94, "Sr 4d": 3, "Ta 5d": 1, "the rest": 2}, "shares_within_0.3_eV_of_the_conduction_band_bottom_percent": {"Ta 5d": 61, "Se 4p": 20, "Sr 4d": 8, "the rest": 11}, "shares_of_the_highest_filled_state_percent": {"Se 4p": 96, "Sr 4d": 2, "Ta 5d": 1, "the rest": 2}, "shares_of_the_lowest_empty_state_percent": {"Ta 5d": 66, "Se 4p": 16, "Sr 4d": 7, "the rest": 10}}, "ground_state": {"method": "r²SCAN+rVV10", "program": "our DFT code", "energy_above_hull_meV_per_atom": 13, "magnetic_order": "none"}, "notes_on_the_results": {"notes": ["Part of Ta 5d lies far down, among the s bands, which pull its lower mark down to −7.5 eV, and can pull its centre too, which comes out at −2.29 eV, so neither is given as a value.", "The highest energy at which Cs 5p holds most of the states is −7.51 eV, and the next band begins 3.95 eV above that."]}, "run_times": {"this_property": ["Our DFT code, r²SCAN+rVV10 single point with density of states, 2 runs (14 atoms, 48 k-points, 432-point k-mesh for the density of states): 85 s to 1.7 min each on 16 vCPUs (Intel Xeon).", "Of these, the runs added for the analysis of the shells (methods run: r²SCAN+rVV10) used 23 vCPU-minutes.", "Of these, the runs added for the analysis of the band edges (methods run: r²SCAN+rVV10) used 27 vCPU-minutes.", "A calculation may also rest on runs that weren't added for it."]}}